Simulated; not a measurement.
{"fragment": "Al(C2H5)3I", "formula": "AlC6H15I", "face": "D0₂₃-ZrAl₃(110)", "about": "Part of a network of reactions for the thermal atomic layer deposition of ZrAl3 on itself. The slab was cut from the crystal at rev-vdW-DF2's lattice (a = 4.007, c = 17.296 Å), and is 8.6 Å thick, with its lowest 57% of atoms held and Al outermost. In rev-vdW-DF2 it had the lowest surface energy of 26 endings of 5 low-index faces that aren't polar, each in its smallest cell, at chemical potentials midway between those of the film's equilibria with its two neighbouring solids. In rev-vdW-DF2's tests of this slab with Cl, CO and an adatom, a finer k-mesh than the energies' moved an energy of adsorption by up to 0.03 eV (1.9%), a wider cell (where the site was the same) by 0.01 eV (0.7%), and more held layers by 0.05 eV (3.6%), where the percentages are of those energies' mean size. The film is taken to be this form of the crystal, though it may grow in another, or be amorphous.", "method": "Plane-wave PAW DFT. rev-vdW-DF2 made the structures and vibrations, from starts that learned potentials proposed, and r²SCAN+rVV10, optB88-vdW and RPBE are single points on those structures. optB88-vdW is close kin to rev-vdW-DF2, so their agreement shows little, and RPBE has no dispersion, so it binds large fragments too weakly. A star marks what is adsorbed. Each fragment is alone in its cell on a clean face, where a film that grows is crowded and rough. Energies are electronic, with no zero-point energy unless they say so. The slab is Al66Zr18, with its lowest 48 atoms held, in a cell of 1.47 nm² by 30 Å, with a dipole correction. Its k-mesh is 2×2 shifted for structures and 3×3 shifted for energies, which are extrapolated from a Gaussian smearing of 0.2 eV. Each energy had a search for lower electronic states. rev-vdW-DF2's also tested for a magnet, and the other methods have spin only where it found one. Free molecules and solids were relaxed in rev-vdW-DF2 too, in cells and meshes of their own, and each method has one cutoff for them and the slab. Atoms count as bonded within 1.22 times the sum of their covalent radii plus 0.1 Å, and hollows of different stacking aren't told apart. Wavenumbers are with the slab held still, so by the reduced mass the stretch of a bond to one of its atoms is too low, by up to about half where that atom is much the lighter.", "search": "The learned potential PET-MAD relaxed 112 starts, which were made by docking it at random sites. It then tried 96 changes to the lowest. Another learned potential relaxed 144 more starts. DFT relaxed 5 of the proposed structures.", "known_errors": ["Against 9 binding energies of H, O and small molecules on Ru, Rh and Ir, derived from measurements, the mean absolute error was 0.33 eV (29% of the mean size) in rev-vdW-DF2, 0.49 (43%) in r²SCAN+rVV10, 0.33 (29%) in optB88-vdW and 0.29 (25%) in RPBE. In rev-vdW-DF2, all of them were too strong. RPBE's error is mostly that of NH₃ and two alkanes, which it binds too weakly or not at all. In rev-vdW-DF2, 7 differences between them of over 0.2 eV (0.61 on average) were 25% off, and 100% had the right sign. So rev-vdW-DF2 missed our pass mark (0.2 eV and 25%, with differences under 50% off and 85% right in sign). Trends between faces are barely tested. No measured case had a halogen, a precursor or a large ligand, or was on Mo or a compound.", "In all 26 whole reactions that were checked against tabulated enthalpies (of metal halides, carbonyls and RuO₄), all four methods put the way from the gaseous precursor to the film too far uphill, by a mean 1.6 to 1.9 eV a molecule (47% to 57% of the mean size). Their spread doesn't show this error, and how it's shared among the steps is unknown.", "A random 75 early fragments were searched again, about three times as hard and from another seed. In rev-vdW-DF2 that found a state over 0.1 eV lower (3% of a mean formation energy) in 6 of them, by at most 0.8 eV. The larger ones among them had had about 50 to 65 starts on PET-MAD, where later ones have 112."], "first_starts_that_became_something_else_on_PET-MAD": {"Al(C2H5)3* + I*": 24, "Al(C2H5)2* + C2H5* + I*": 12, "Al(C2H5)2I* + C2H5*": 8, "Al(C2H5)* + 2 C2H5* + I*": 1, "others": 1}, "formation_energy_eV": {"reaction": "Al(solid) + 6 CH4(g) + HI(g) → Al(C2H5)3I* + 5 H2(g)", "rev-vdW-DF2": 1.61, "r²SCAN+rVV10": 1.99, "optB88-vdW": 1.22, "RPBE": 3.5, "range": "2.28 eV, 110% of their mean size (0.77 eV without RPBE)", "signs": "agree"}, "in_rev-vdW-DF2": {"bonded": "I to 2 Al", "bonds_to_the_slab_Å": {"I23–Al(s)": [2.87, 2.88]}, "own_bonds_Å": {"Al1–C2": 1.98, "C2–C5": 1.54, "Al1–C9": 1.99, "C9–C12": 1.53, "Al1–C16": 1.99, "C16–C19": 1.53, "Al1–I23": 3.0}, "bader_charge_e": -0.82, "bader_charges_e": {"Al1": 2.22, "C2": -0.66, "C5": 0.04, "C9": -0.64, "C12": 0.04, "C16": -0.64, "C19": 0.03, "I23": -0.71}, "work_function_eV": {"clean": 4.21, "with_it": 4.32}, "largest_move_of_a_slab_atom_Å": 0.11, "wavenumbers_cm-1": "29 36 41 49 52 61 69 75 79 89 104 108 112 119 141 196 208 210 247 253 332 478 546 567 591 626 659 869 884 897 905 921 936 990 1004 1016 1122 1131 1179 1198 1205 1216 1354 1357 1364 1367 1371 1395 1429 1431 1435 1436 1449 1460 2741 2747 2863 2868 2891 2895 2898 2923 2931 2945 2947 2970 2986 2987 2991", "poses_and_their_eV_above_it_on_the_structures_mesh": [["I to 2 Al", 0.0], ["I to 2 Al", 0.02], ["I to 2 Al", 0.05]], "structure_Å": "Al1 0.00 0.00 3.71; C2 -0.53 0.38 5.58; H3 -0.01 -0.37 6.21; H4 -1.60 0.14 5.70; C5 -0.24 1.79 6.12; H6 -0.76 2.56 5.53; H7 -0.56 1.91 7.16; H8 0.84 2.02 6.08; C9 1.66 0.69 2.85; H10 1.37 0.66 1.77; H11 2.44 -0.09 2.96; C12 2.23 2.07 3.17; H13 1.47 2.86 3.05; H14 3.08 2.34 2.53; H15 2.58 2.12 4.21; C16 -0.58 -1.67 2.78; H17 -0.64 -1.32 1.72; H18 0.26 -2.39 2.82; C19 -1.90 -2.34 3.17; H20 -2.15 -3.20 2.52; H21 -2.75 -1.64 3.10; H22 -1.87 -2.71 4.20; I23 -1.96 1.90 2.46; Al(s) -3.01 0.82 0.01; Al(s) -0.91 2.96 0.01"}, "run_times": ["a search for a fragment's poses with the learned potential PET-MAD (107 atoms): 1,694 s on 16 vCPUs (Intel Xeon).", "relaxations with a learned potential, and not DFT (107 atoms): 32 s on one shared H100.", "rev-vdW-DF2 relaxation of a slab, 6 runs (84 to 107 atoms): 34 to 842 s each on 16 vCPUs (AMD EPYC, Intel Xeon).", "rev-vdW-DF2 single point on a slab, with a search for lower electronic states, 3 runs (84 to 107 atoms): 39 to 641 s each on 16 vCPUs (AMD EPYC, Intel Xeon).", "r²SCAN+rVV10 single point on a slab, with a search for lower electronic states, 2 runs (84 to 107 atoms): 402 to 459 s each on 16 vCPUs (Intel Xeon).", "optB88-vdW single point on a slab, with a search for lower electronic states, 2 runs (84 to 107 atoms): 39 to 53 s each on 16 vCPUs (AMD EPYC).", "RPBE single point on a slab, with a search for lower electronic states, 2 runs (84 to 107 atoms): 52 to 91 s each on 16 vCPUs (AMD EPYC, Intel Xeon).", "rev-vdW-DF2 force constants of an adsorbate by finite differences in the DFT code, 4 runs (107 atoms): 375 to 1,183 s each on 16 vCPUs (AMD EPYC, Intel Xeon)."]}